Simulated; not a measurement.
{"formula": "Li4InAsO6", "space_group": "C2", "property": "point defect", "of": {"defect": "In on As's site"}, "method": {"name": "r²SCAN supercell at one k-point, searched from several starting structures in PBEsol, relaxed in VASP, given its energies by single points in our DFT code, corrected for its size, and set against HSE06's band edges", "program": "VASP 6.6.1 for the supercells' structures, with our DFT code for their energies, our DFT code for the band edges and the permittivity, and pydefect 0.10.1 for the correction", "known_error": "This sort of defect wasn't checked systematically, but donors' levels deeper than 0.1 eV were 0.4 eV from measured ones on average, and anion vacancies' 0.6 eV, and localised holes were up to 0.8 eV too deep; formation energies were 0.5 eV off for Schottky and Frenkel pairs, nearly all in halides, and a like calculation of neutral oxygen vacancies was 0.8 eV off. All those tests but the oxygen vacancies' had VASP's energies for the supercells, and not our DFT code's. The cells weren't relaxed again in our DFT code, which would usually change the energies only slightly. A capture's relaxation and emission peak are more sensitive to that."}, "notes": ["Charges from +2 to −2 were calculated, in a supercell of 96 atoms whose images lie 10.2 Å apart. There, at one mean-value k-point, away from Γ, VASP relaxed 20 defect structures with PBEsol, and then, with r²SCAN, the best at each charge that the defect held. A relaxation stops, often at its first step in the second functional, once it is predicted to gain under 4 meV more in the first or 8 meV in the second, and that gain is counted. One that runs out of steps may have up to 50 meV left. The size correction (after Kumagai and Oba) uses a static permittivity of 12.1 to 18.3 by axis.", "This In has no valence electron left to give once the defect's charge is −2, so at +2 the further holes are on the host's atoms. Only the nearest neighbours are listed, so longer bonds may be left out. HSE06 often makes so wide a gap too narrow, by a few tenths of an eV or, in the widest, by over 2 eV, so levels may lie further from one edge or both than is given, and one just inside the true gap may be missed. The edges' error also passes into the formation energies of charged states, and of those with a shallow or localised carrier.", "The remaining notes are on the crystal's structure and ground state.", "The gap in r²SCAN is typically 20 to 30% too narrow, by our tests."], "caution": "Some of these results are doubtful; see the notes after them.", "structure": {"cell": {"a": 5.172, "b": 9.079, "c": 5.083, "beta": 109.05}, "sites": [["Li", "2a", 0, 0, 0], ["Li", "2a", 0, 0.2927, 0], ["Li", "2a", 0, 0.6666, 0], ["Li", "2b", 0, 0.819, 0.5], ["In", "2b", 0, 0.4836, 0.5], ["As", "2b", 0, 0.152, 0.5], ["O", "4c", 0.218, 0.0094, 0.729], ["O", "4c", 0.2222, 0.1524, 0.2791], ["O", "4c", 0.2166, 0.2977, 0.7289]], "relaxed_in": "r²SCAN", "starting_structure": "a calculated one from the Open Quantum Materials Database"}, "values": {"host_band_gap_eV": 4.89, "stable_charges": null, "transition_levels": [{"charges": "+2/-1", "above_valence_band_eV": null, "below_conduction_band_eV": null}, {"charges": "-1/-2", "above_valence_band_eV": 1.57, "below_conduction_band_eV": 3.32, "kind": "hole localised at the defect"}], "formation_energy_with_fermi_level_at_valence_band_top_eV": {"+2": null, "+1": null, "0": null, "-1": 2.97, "-2": 4.54}, "formation_energy_with_fermi_level_in_mid_gap_eV": -0.35, "growth_for_these_energies": {"favours_the_defect": "most", "chemical_potentials_from_elements_at_0_K_eV": {"In": -3.17, "As": -5.03}, "in_equilibrium_with": ["the phases into which the crystal would decompose, in its place", "O₂ gas at 1000 K and 1 bar", "solid Li₃AsO₄ from the Materials Project", "solid LiInO₂ from the Materials Project", "solid Li₂O from the Materials Project"]}, "opposite_growth": {"chemical_potentials_from_elements_at_0_K_eV": {"In": -0.49, "As": -0.29}, "in_equilibrium_with": ["the phases into which the crystal would decompose, in its place", "solid Li₃AsO₄ from the Materials Project", "solid LiInO₂ from the Materials Project", "solid InAs from the Materials Project", "solid In₂O₃ from the Materials Project"], "adds_to_formation_energy_eV": 2.05}, "unpaired_electrons": {"+2": null, "-1": 1, "-2": 0}, "capture_of_a_carrier": {"charge_before": -1, "captures": "electron", "zero_phonon_line_eV": 3.32, "relaxation_energy_eV": 1.32, "mean_phonon_energy_meV": 60, "huang_rhys_factor": 22.1, "classical_barrier_to_nonradiative_capture_eV": 0.76, "emission_peak_if_radiative_eV": 2.0, "emission_width_at_300_K_eV": 0.73}}, "ground_state": {"method": "r²SCAN", "program": "our DFT code", "energy_above_hull_meV_per_atom": 89, "magnetic_order": "none"}, "notes_on_the_results": {"notes": ["Aligned by the mean electrostatic potential, HSE06's valence-band top lies 0.82 eV below r²SCAN's, and its conduction-band bottom 0.29 eV above r²SCAN's, whose gap is 3.78 eV with the supercell's settings. Unless it is said below, a deep level stays put while those edges move, so its depth changes by that edge's shift.", "The formation energies and levels are from single points in our DFT code with r²SCAN, at the same k-point, on the structures that VASP relaxed: the perfect cell's and the defect's at charges of +2, +1, 0, −1 and −2, and also as the trapped hole distorts it. The elements' energies are our DFT code's too, as the chemical potentials are. The structures, the spins, the orbitals that decide which states count and the relaxation that follows a capture are VASP's. So are r²SCAN's own gap and band edges above, and the energy by which the perfect crystal traps a carrier, which therefore compares only roughly with the energies here.", "The level (+2/−1) isn't settled, since if the localised hole comes out too deep, it comes out too near the valence band. At the level (−1/−2) the hole is localised on a single O (one with 2 In and 4 Li neighbours). Its energy is taken from the orbital that it empties, in the distorted cell with that orbital filled, since r²SCAN would spread it out, and moves with the valence-band top from r²SCAN to HSE06.", "At a charge of −2, it has 6 O at 2.11 to 2.18 Å, where As had 6 O at 1.86 Å. At a charge of +2, it has 6 O at 2.05 to 2.49 Å, where As had 6 O at 1.86 Å, and one O atom has moved 1.8 Å off its site, and two O have formed a bond of 1.47 Å. At a charge of −1 the defect has the localised hole. 76% of its orbital is on one O, with 6% on another O nearby. The first O's 4 bonds to Li, of 1.94 to 2.09 Å, lengthen by between 0.09 and 0.33 Å, and its 2 bonds to In, of 2.11 Å, lengthen by 0.10 Å.", "At a charge of 0 it or the atoms near it can rearrange, but the best such structure that was found didn't come out stable: it has 6 O at 2.03 to 2.28 Å, where As had 6 O at 1.86 Å, and lies 0.4 Å off the site, and one O atom has moved 0.9 Å off its site, and two O have formed a bond of 1.56 Å.", "These energies put the crystal 89 meV per atom above its competing phases of other formulas, so it is taken as level with them, which narrows the chemical potentials' range or fixes them.", "At a charge of −1 the defect can capture an electron from the conduction-band bottom, which frees 3.32 eV. The atoms then move, by 1.9 amu^½ Å in mass-weighted distance, and give 1.32 eV to phonons, so the emission peaks at 2.00 eV. Of that relaxation, 0.46 eV is the correction for the cell's size, mostly for the ions' polarisation beyond it. The motion and its forces are only those within the cell. By the forces that set off that motion, the phonons' mean energy is 60 meV, and so the Huang–Rhys factor is 22. That makes the band 0.66 eV wide at half its height in the cold, and 0.73 eV at 300 K. The two states' parabolas cross 0.76 eV up, which is the classical barrier to capture without light. Any error in HSE06's gap passes into these energies. Stiff modes rule the phonons' mean energy, so the Huang–Rhys factor is a lower bound. The electron is taken from its band's edge, though by this method it first traps itself in this crystal, by 0.70 eV, which would lower the zero-phonon line by as much. In our tests in GaN, this method's emission peaks were 0.15 to 0.9 eV too low.", "A separate search, for the crystal's doping limits, found this defect lower, with a formation energy at the valence-band top of 13.62 eV at a charge of −4 (for a charged state, that is VASP's energy plus the two codes' difference in this study). So which charges are stable isn't settled, nor is any level or energy that this undercuts. By this method a hole also traps itself in the perfect crystal, by 0.71 eV, so no more than the rest of its depth binds it to the defect.", "O₂ is taken as no richer than at 1000 K and 1 bar, and all else is at 0 K. With the Fermi level near enough to the conduction-band bottom its energy is below zero, so it would form until it had pushed the Fermi level back. No growth is in equilibrium with so unstable a crystal. Its own atoms' chemical potentials are on average 0.09 eV higher than those that are used, and one element's may be many times that, which would shift the formation energies, but not the levels.", "With two or more holes, this defect may have a lower structure than the search found, since two O atoms can then bond, and not every pair was tried. So the values that this is likeliest to change aren't given, and the others are for the structures that were found."]}, "run_times": {"this_property": ["Our DFT code, r²SCAN single point (12 atoms, 100 k-points): 17 s on 4 vCPUs (Intel Xeon).", "Our DFT code, HSE06 single point with band energies (12 atoms, 48 k-points, bands at 1 k-point): 2.2 min on 16 vCPUs (Intel Xeon).", "Our DFT code, r²SCAN single point with band energies (12 atoms, 192 k-points, bands at 4 k-points): 28 s on 4 vCPUs (Intel Xeon).", "Our DFT code, r²SCAN DFPT Γ-point phonons, permittivity and Born charges with their ground state (12 atoms, 100 k-points, further k-points of its own for the field's response): 37 s on 16 vCPUs (Intel Xeon).", "pydefect, finite-size charge corrections, 27 runs: 1 to 7 s each on 4 vCPUs (AMD EPYC), summing to 77 s.", "Our DFT code, r²SCAN single point, 7 runs (96 atoms, 1 k-point): from 28 s (charged cell) to 2.8 min (spin-polarised, charged cell) on 4 vCPUs (Intel Xeon), summing to 9.4 min.", "Our DFT code, r²SCAN single point with band energies (12 atoms, 192 k-points, bands at 18 k-points): 37 s on 4 vCPUs (Intel Xeon).", "Its runs, timed or not, include those on the perfect crystal, and any on an element, but not those behind its hull of competing phases."]}}